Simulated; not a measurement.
{"formula": "SrSeO4", "space_group": "P2_1/c", "property": "relaxed structure and ground state", "method": {"name": "HSEsol", "program": "dft", "in_general": "The crystal is relaxed with density functional theory in a plane-wave PAW code, using HSEsol, a hybrid of PBEsol with a quarter of exact exchange at short range, with spin. DFT starts from a learned potential's guess (PET-MAD or PET-OMat) where that lies near the starting structure, and from the starting structure too where the guess goes far. A few collinear magnetic orders are tried wherever a moment survives, and the relaxation keeps the starting symmetry unless such an order lowers it. All this is at 0 K, for perfectly ordered crystals, without zero-point energy, spin–orbit coupling, a Hubbard U or long-range dispersion forces. Here r²SCAN relaxes each crystal first and searches its magnetic orders. HSEsol then relaxes it again on a coarser k-mesh, and its energy is corrected to the usual mesh by the change that r²SCAN shows between the two. In HSE06, where we tested it, that leaves an error of about 2 meV per atom in an insulator, and up to 20 in a metal. Where both functionals give a crystal no moments and a gap of over 0.15 eV, and r²SCAN shows that the coarser mesh displaces its structure, that is corrected in the same way.", "caveats": ["HSEsol keeps HSE06's screening length, which HSE06's authors chose partly by its agreement with 13 solids' measured band gaps, and this crystal may have been among them."]}, "values": {"volume_Å3_per_atom": 14.2, "density_g_per_cm3": 4.49, "formation_energy_eV_per_atom": -1.817, "band_gap_eV": 6.13, "least_direct_gap_eV": 6.14, "magnetic_order": "none"}, "structure": {"cell": {"a": 6.819, "b": 7.291, "c": 8.57, "beta": 126.88}, "sites": [["Sr", "4e", 0.1812, 0.1557, 0.2803], ["Se", "4e", 0.3072, 0.6644, 0.1929], ["O", "4e", 0.1166, 0.6626, 0.6138], ["O", "4e", 0.1888, 0.5044, 0.2453], ["O", "4e", 0.3299, 0.6084, 0.0201], ["O", "4e", 0.4135, 0.2147, 0.1244]], "relaxed_in": "HSEsol", "starting_structure": "a measured one from the Crystallography Open Database", "before_relaxation": {"space_group": "P2_1/c", "cell": {"a": 6.874, "b": 7.34, "c": 8.656, "beta": 127.08}, "sites": [["Sr", "4e", 0.1779, 0.1577, 0.2792], ["Se", "4e", 0.3078, 0.6651, 0.1936], ["O", "4e", 0.1158, 0.6625, 0.6154], ["O", "4e", 0.1932, 0.5052, 0.2484], ["O", "4e", 0.3257, 0.6094, 0.0192], ["O", "4e", 0.412, 0.2167, 0.1248]]}}, "measured": ["Measured at an unlisted temperature: a = 6.874 Å, b = 7.340 Å, c = 8.656 Å and β = 127.08° (Effenberger and Pertlik, Zeitschrift für Kristallographie, 1986; COD 9014342). The relaxed volume is 2.2% smaller. In the measured cell, the relaxed fractional coordinates put every atom within 0.03 Å of its measured place."], "notes_on_the_results": {"notes": ["Relaxed SrSeO₄: space group P2_1/c, 24 atoms in the primitive cell, 14.20 Å³ per atom, 4.49 g/cm³", "Neighbours: Sr has 9 O at 2.54 to 2.99 Å [1 more O at 3.31 Å]. Se has 4 O (1 at 1.62, 2 at 1.63 and 1 at 1.64 Å) [SeO₄ tetrahedron, angles 104 to 114°]. O1 has 1 Se at 1.64 Å and 3 Sr (1 at 2.62, 1 at 2.70 and 1 at 2.99 Å). O2 has 1 Se at 1.63 Å and 2 Sr at 2.56 and 2.64 Å. O3 has 1 Se at 1.63 Å and 2 Sr at 2.54 and 2.70 Å. O4 has 1 Se at 1.62 Å and 2 Sr at 2.55 and 2.65 Å.", "Formation energy: −1.817 eV per atom, from fcc Sr (space group Fm-3m, ferromagnetic in the lowest state that our search found in HSEsol, unlike the real metal), trigonal Se (space group P3_121) and O₂ molecules.", "Magnetism: no moments.", "r²SCAN had relaxed the crystal to 14.57 Å³ per atom.", "Band gap (HSEsol): 6.13 eV, indirect, from the zone-boundary point k = (0.5, 0, 0) to Γ. The least direct gap is 6.14 eV, at Γ. On this structure r²SCAN's gap is 4.94 eV, and its least direct gap is 4.95 eV. Here k is in the reciprocal axes of the conventional cell."]}, "run_times": {"this_calculation": ["The learned potential PET-MAD, first guess at the structure, which DFT may not use (24 atoms): 9 s on 4 vCPUs (Intel Xeon).", "r²SCAN single point, 3 runs (24 atoms): from 7 s (120 k-points) to 11 s (36 k-points, spin-polarised) on 16 vCPUs (AMD EPYC), summing to 27 s.", "r²SCAN single point (24 atoms, 12 k-points): 7 s on 4 vCPUs (AMD EPYC).", "r²SCAN relaxation (24 atoms, 36 k-points, 4 steps): 7 s on 16 vCPUs (AMD EPYC).", "HSEsol relaxation (24 atoms, 12 k-points, 7 steps): 4.3 min on 16 vCPUs (AMD EPYC).", "r²SCAN single point with band energies, 2 runs (24 atoms, 36 k-points): 6 s (bands at 32 k-points) and 51 s (bands at 89 k-points) on 16 vCPUs (AMD EPYC).", "HSEsol single point with band energies (24 atoms, 20 k-points, bands at 2 k-points): 1.7 min on 16 vCPUs (Intel Xeon).", "Together these used 2.0 vCPU-hours."]}}